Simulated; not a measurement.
{"formula": "YPtF7", "space_group": "P2_1/c", "property": "Bader charges", "method": {"name": "r²SCAN, with Bader's analysis of the density", "program": "our DFT code", "known_error": "In our tests on over 100 crystals, our DFT code's and VASP's mean charges of an element differed by 0.01 e in the median, and by about 0.3 e at most, in perchlorates, where our DFT code's match a calculation with all the electrons."}, "notes": ["Sites are numbered by element in the order of the structure's list, and are given only where an element's atoms differ by 0.05 e or more.", "A Bader charge is not an oxidation state: in a salt it's usually smaller, and in an alloy it also counts how the atoms share the space.", "Our own script averages the atoms' charges, and gives any maximum of the density on a bond between two like atoms of a non-metal or metalloid to those atoms.", "The values leave out spin–orbit coupling.", "The remaining notes are on the crystal's structure and ground state.", "In our tests on compounds of Rh, Ir, Pd, Pt or Au with oxygen or a halogen, the gap in r²SCAN was typically 30 to 50% narrower than HSE06's, which may itself be too wide.", "With spin–orbit coupling a gap in r²SCAN is usually too narrow, so it needn't be nearer the real one than the gap without."], "caution": "The crystal's structure or ground state is in some doubt; see the notes after the results.", "values": {"mean_charges_e": {"Y": 2.45, "Pt": 2.11, "F": -0.65}, "charges_of_unlike_sites_e": {"F1": -0.62, "F2": -0.79, "F3": -0.64, "F4": -0.63, "F5": -0.63, "F6": -0.62, "F7": -0.64}, "mean_basin_volumes_Å3": {"Y": 11.8, "Pt": 12.1, "F": 14.0}}, "structure": {"cell": {"a": 8.784, "b": 5.442, "c": 11.871, "beta": 117.69}, "sites": [["Y", "4e", 0.1865, 0.2386, 0.264], ["Pt", "4e", 0.2718, 0.7418, 0.0426], ["F", "4e", 0.0234, 0.7462, 0.95], ["F", "4e", 0.0341, 0.5949, 0.7315], ["F", "4e", 0.2557, 0.5556, 0.1759], ["F", "4e", 0.2749, 0.0626, 0.4582], ["F", "4e", 0.2764, 0.0383, 0.1342], ["F", "4e", 0.294, 0.5664, 0.4136], ["F", "4e", 0.4797, 0.2254, 0.3606]], "relaxed_in": "r²SCAN", "starting_structure": "a calculated one from the Materials Project"}, "ground_state": {"method": "r²SCAN", "program": "our DFT code", "energy_above_hull_meV_per_atom": 0, "magnetic_order": "none"}, "notes_on_the_results": {"notes": ["The basins leave out 3% of the cell, where the density is under 0.001 electrons per bohr³.", "The remaining notes are on the crystal's structure and ground state.", "The ground state's band edges weren't searched for again with spin–orbit coupling, so its gap with that may be too wide."]}, "run_times": {"this_property": ["Our DFT code, r²SCAN single point with Bader charges (36 atoms, 80 k-points): 21 s on 16 vCPUs (AMD EPYC)."]}}